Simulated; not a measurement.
{"formula": "BaP3", "space_group": "C2/m", "property": "band gap", "method": {"name": "HSE06, without phonons or spin–orbit coupling, but for the values that name the coupling", "program": "dft", "known_error": "In our tests on 27 semiconductors to which it gave under 1 eV, HSE06 missed the measured gap by 0.2 eV on average."}, "notes": ["Coordinates of k are in the reciprocal axes of the conventional cell.", "The remaining notes are on the crystal's structure and ground state.", "A crystal with this formula and space group has been made, but this one began from another, predicted structure, and needn't have the same arrangement of atoms."], "caution": "The crystal's structure or ground state is in some doubt; see the notes after the results.", "values": {"band_gap_eV": 0.95, "gap_type": "indirect", "valence_top_at": "zone-boundary point k = (0, 0, 0.5)", "conduction_bottom_at": "Γ", "least_direct_gap_eV": 1.07, "least_direct_gap_at": "Γ", "band_gap_with_spin_orbit_eV": 0.95}, "structure": {"cell": {"a": 12.009, "b": 7.548, "c": 8.969, "beta": 102.49}, "sites": [["Ba", "4i", 0.0421, 0, 0.2432], ["Ba", "4i", 0.2888, 0, 0.7233], ["P", "4i", 0.3335, 0, 0.3405], ["P", "4i", 0.4082, 0, 0.1311], ["P", "8j", 0.093, 0.2687, 0.5267], ["P", "8j", 0.1547, 0.2492, 0.9811]], "relaxed_in": "r²SCAN", "starting_structure": "a guess, made by putting other elements into another crystal's structure, and relaxing or resizing it with learned potentials"}, "ground_state": {"method": "r²SCAN", "program": "dft", "energy_above_hull_meV_per_atom": 11, "band_gap_eV": 0.57, "magnetic_order": "none"}, "notes_on_the_results": {"notes": ["Spin–orbit coupling doesn't change the gap in r²SCAN on this structure, and so is taken not to change HSE06's.", "The remaining notes are on the crystal's structure and ground state.", "The crystal lies 11 meV per atom above another structure of this formula, one from the Materials Project in space group C2/m too but with its atoms arranged differently."]}, "run_times": {"this_property": ["HSE06 single point with band energies (16 atoms, 36 k-points, bands at 4 k-points): 18 s on 16 vCPUs (AMD EPYC).", "r²SCAN+SOC single point with band energies (16 atoms, 36 k-points, with a search for the band edges over many further k-points): 21 s on 16 vCPUs (AMD EPYC).", "Together these used 10 vCPU-minutes.", "Of these, the runs added for a study of the band edges with spin–orbit coupling (methods run: r²SCAN+SOC) used 5.6 vCPU-minutes.", "A calculation may also rest on runs that weren't added for it."]}}